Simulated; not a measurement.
{"formula": "BaCa2Si2", "space_group": "P2_1/m", "property": "electric field gradients and quadrupole couplings", "method": {"name": "r²SCAN", "program": "dft", "known_error": "In our tests on 74 crystals, 83 quadrupole couplings of various elements lay typically 10% from the measured ones, and within 25% four times in five, though small ones can be far off."}, "notes": ["The gradients are for atoms at rest. Vzz is the tensor's principal value of largest size. A coupling is the size of eQVzz/h, for the isotope's tabulated quadrupole moment Q (Stone, IAEA, INDC(NDS)-0833, 2021). A site's number counts its element's sites in the structure's order."], "caution": "Some of these results are doubtful; see the notes after them.", "values": {"sites": {"Ba": {"Vzz_1e21_V_per_m2": 6.27, "asymmetry": 0.07, "Vzz_axis": "at 51° to its shortest bond (to Si)", "isotope": "137Ba", "quadrupole_coupling_size_MHz": 35.8, "highest_NQR_line_MHz": 17.9}, "Ca1": {"Vzz_1e21_V_per_m2": 2.59, "asymmetry": 0.4, "isotope": "43Ca", "quadrupole_coupling_size_MHz": 2.56, "highest_NQR_line_MHz": 0.539}, "Ca2": {"Vzz_1e21_V_per_m2": 0.16, "asymmetry": 0.07, "isotope": "43Ca", "quadrupole_coupling_size_MHz": 0.162, "highest_NQR_line_MHz": 0.035}, "Si1": {"Vzz_1e21_V_per_m2": -1.17, "asymmetry": 0.93}, "Si2": {"Vzz_1e21_V_per_m2": 5.74, "asymmetry": 0.49}}}, "structure": {"cell": {"a": 5.346, "b": 4.579, "c": 12.398, "beta": 96.43}, "sites": [["Ba", "2e", 0.1802, 0.25, 0.2446], ["Ca", "2e", 0.3455, 0.25, 0.8844], ["Ca", "2e", 0.7514, 0.25, 0.5061], ["Si", "2e", 0.2872, 0.25, 0.6442], ["Si", "2e", 0.8769, 0.25, 0.9865]], "relaxed_in": "r²SCAN", "starting_structure": "a calculated one from the Alexandria database"}, "ground_state": {"method": "r²SCAN", "program": "dft", "energy_above_hull_meV_per_atom": 99, "magnetic_order": "none"}, "notes_on_the_results": {"notes": ["At Ca1, Ca2, Si1 and Si2, a coarser mesh of k-points may change the gradient by up to a quarter, or by 0.04 × 10²¹ V/m² where it is small.", "Where the asymmetry is near 1, Vzz's sign and axis say little."]}, "run_times": {"this_property": ["r²SCAN single point with electric field gradients, 2 runs (10 atoms): 24 s (648 k-points) and 32 s (1,320 k-points) on 16 vCPUs (Intel Xeon)."]}}